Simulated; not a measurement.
{"material": "amorphous Zr₅₂Pb₄₈ oxide", "family": "optical oxide films and glasses", "design": {"base": "Zr", "second": "Pb", "second_percent": 48, "third": null, "third_percent": 0, "fourth": null, "fourth_percent": 0}, "nominal_atomic_percent": {"O": 60.32, "Pb": 19.05, "Zr": 20.63}, "method": "One cell of this glass, which learned potentials quenched from the melt and DFT then relaxed. One cell's values scatter about the glass's. Springs kept the hot anions from pairing. So fast a quench leaves more disorder than a real glass has, and the composition may really crystallise or unmix. VASP then calculated the cells in r²SCAN+rVV10 at one k-point, without spin. A cell counts as relaxed if no force is over 0.15 eV/Å. A learned potential proposes how the ions follow a strain or a field, and directions in which it slides are pinned. That can leave one cell's modulus a fifth too high. The moduli are Voigt's averages, an upper bound. Neighbours are counted within 1.32 times the cation's usual distance to its three nearest anions, and their means are over the cations. The mean bond length averages each kind of bond's median. The formation energy is from the elements' crystals and molecules, whose runs had their own cutoff and k-meshes, with no correction. The electrons' responses are plain r²SCAN's. The spectrum is of independent electrons on a finer mesh, with the empty bands raised by HSE06's shift. Tauc's line is fitted where α is 30,000 to 200,000 per cm, and no gap is given where it ends well below the cells' lowest transitions. The index is at 633 nm, from ε∞ in a finite field, with that spectrum's dispersion.", "check_against_measurements": {"summary": "Against measurements on dense films and bulk glasses of oxides and oxynitrides, this method's mean error, and its root-mean-square error in a change, were: density 1% low and 5% (45 cases); Young's modulus 18% low and 21% (29 cases); index 1% high and 3% (34 cases); dielectric constant κ 3% low and 37% (76 cases); Tauc gap 13% low and 23% (31 cases, and 1 with no value). Over amorphous materials of all sorts, they were 1% high and 2% for 50 bond lengths, and 1% high and 13% for 53 coordination numbers. No formation energy or thermal conductivity was compared.", "properties": {"density": {"bar": "met", "least_change_taken_as_resolved": "12%"}, "Young's modulus": {"bar": "missed, with an error in a change of 21% (23% among films), against a bar of 11% and 64% for predicting no change", "least_change_taken_as_resolved": "26%"}, "refractive index": {"bar": "missed, with an error in a change of 4.1% among films, against a bar of 3.5% and 19% for predicting no change", "least_change_taken_as_resolved": "7%"}, "dielectric constant κ": {"bar": "missed, with an error in a change of 37% (45% among films), against a bar of 15% and 90% for predicting no change", "least_change_taken_as_resolved": "57%"}, "Tauc gap": {"bar": "missed, with an error in a change of 23%, against a bar of 9% and 39% for predicting no change", "least_change_taken_as_resolved": "26%"}, "mean bond length": {"bar": "missed, with an error in a change of 2.7% among films, against a bar of 2% and 22% for predicting no change", "least_change_taken_as_resolved": "4%"}, "mean coordination number": {"bar": "missed, with an error in a change of 13% (15% among films), against a bar of 10% and 69% for predicting no change", "least_change_taken_as_resolved": "17%"}}}, "known_limit": "In the comparison with measurements, five of nine films with much La or Zr had a calculated κ of 1.6 to 1.8 times the measured one, though two of LaLuO₃ had a third too little. So a rise in κ that comes from adding either may not be real.", "atoms_in_the_cell": {"O": 59, "Pb": 19, "Zr": 20}, "density_g_per_cm3": 6.829, "youngs_modulus_gpa": 50.07, "mean_coordination": 5.333, "mean_bond_length_angstrom": 2.233, "formation_energy_ev_per_atom": -2.683, "bulk_modulus_gpa": 40.598, "shear_modulus_gpa": 19.34, "hse06_gap_between_levels_at_gamma_ev": 3.471, "failures": ["It gave no response to a field. Its Born charges missed their sum rule by over 0.1 e an atom, as a stalled run's can, and it is left out."], "structure_from_the_learned_potential": {"cubic_cell_side_angstrom": 11.989, "positions_angstrom": {"O": [[6.49, 5.179, 11.663], [4.181, 1.35, 0.901], [11.383, 7.674, 10.578], [8.075, 1.146, 9.159], [8.599, 9.356, 1.305], [0.947, 8.937, 7.751], [0.541, 4.984, 3.837], [6.684, 1.683, 11.48], [7.533, 8.382, 5.713], [10.342, 3.242, 2.658], [1.021, 11.928, 3.198], [11.536, 3.786, 9.437], [8.244, 0.26, 1.1], [6.677, 11.51, 6.061], [7.666, 9.894, 10.31], [10.978, 0.614, 1.25], [0.216, 10.462, 9.863], [2.878, 1.066, 9.498], [2.932, 3.868, 4.556], [8.577, 6.489, 8.745], [0.9, 2.525, 7.205], [11.971, 1.62, 10.709], [9.068, 3.568, 10.931], [9.297, 0.57, 6.177], [8.531, 10.526, 3.825], [1.433, 2.449, 2.005], [2.039, 8.75, 11.652], [1.281, 5.251, 6.991], [1.989, 11.402, 7.34], [1.587, 11.752, 0.352], [3.365, 0.853, 3.795], [9.588, 2.862, 7.904], [5.814, 7.866, 1.384], [11.852, 11.863, 5.921], [10.938, 3.843, 5.782], [2.246, 3.809, 9.809], [11.005, 10.099, 0.678], [0.498, 2.007, 4.765], [5.862, 9.613, 3.78], [5.568, 11.51, 9.527], [1.645, 6.465, 9.645], [8.548, 7.267, 11.36], [4.188, 8.42, 5.841], [3.669, 10.638, 1.912], [4.508, 10.553, 7.307], [11.281, 0.834, 8.357], [6.339, 8.699, 7.865], [10.191, 0.44, 3.685], [6.989, 4.421, 8.929], [10.355, 10.014, 6.946], [5.395, 2.04, 8.313], [3.431, 1.317, 6.337], [3.285, 8.923, 8.972], [2.139, 10.217, 5.02], [9.685, 0.227, 10.814], [10.97, 9.749, 3.569], [5.591, 8.051, 10.659], [6.235, 10.667, 0.254], [7.205, 2.803, 6.075]], "Pb": [[9.488, 8.434, 9.388], [6.986, 6.645, 7.144], [10.32, 4.981, 3.886], [4.178, 8.576, 2.905], [10.519, 7.887, 0.67], [2.219, 4.471, 2.513], [4.609, 2.412, 4.839], [0.649, 4.996, 10.971], [3.013, 5.42, 8.332], [8.125, 2.639, 0.954], [3.359, 10.538, 11.628], [4.686, 2.503, 10.989], [8.197, 11.18, 7.783], [1.056, 9.726, 2.887], [4.727, 6.474, 11.956], [10.897, 5.127, 7.766], [7.846, 8.376, 3.475], [5.754, 11.722, 2.131], [7.682, 1.077, 4.704]], "Zr": [[1.152, 3.907, 5.542], [11.696, 11.677, 11.515], [11.584, 1.691, 2.841], [10.951, 1.803, 6.528], [5.895, 9.598, 5.883], [7.118, 8.781, 0.013], [10.048, 2.038, 9.78], [4.182, 0.501, 8.093], [2.583, 0.734, 1.913], [2.795, 9.442, 6.892], [1.234, 8.444, 9.917], [7.986, 5.298, 10.433], [1.888, 0.252, 5.237], [7.289, 2.703, 7.998], [1.223, 2.206, 9.183], [0.043, 10.805, 7.821], [5.251, 9.511, 9.265], [9.65, 11.083, 2.017], [10.194, 10.804, 5.062], [7.539, 11.903, 11.01]]}}, "structure_relaxed_by_dft": {"cubic_cell_side_angstrom": 11.77, "positions_angstrom": {"O": [[6.256, 4.787, 11.445], [3.949, 1.863, 1.021], [11.104, 7.577, 10.469], [7.894, 1.32, 9.041], [8.482, 9.086, 1.237], [0.799, 8.631, 7.631], [0.708, 4.794, 3.738], [6.353, 1.548, 11.213], [7.839, 9.266, 5.596], [9.906, 3.078, 3.234], [0.904, 11.673, 3.08], [11.319, 3.757, 9.306], [8.005, 0.289, 0.984], [5.899, 11.494, 6.044], [7.353, 9.514, 10.061], [10.699, 0.742, 1.181], [0.295, 10.22, 9.727], [3.023, 1.074, 9.211], [3.12, 3.654, 4.416], [8.625, 6.39, 8.61], [0.989, 2.589, 7.17], [11.75, 1.631, 10.599], [8.83, 3.575, 10.756], [8.944, 0.803, 5.983], [8.024, 10.611, 3.435], [1.32, 2.381, 1.958], [2.15, 8.374, 11.478], [1.711, 5.312, 6.782], [1.937, 11.004, 7.138], [1.665, 11.55, 0.212], [3.32, 0.632, 3.74], [9.463, 2.832, 7.765], [5.593, 7.552, 1.391], [11.485, 11.6, 5.821], [10.986, 3.964, 5.868], [2.221, 3.683, 9.944], [10.925, 9.926, 0.821], [0.541, 1.951, 4.75], [5.674, 9.396, 3.688], [5.607, 11.2, 9.234], [1.326, 6.17, 9.454], [8.311, 6.928, 11.327], [4.119, 8.185, 5.578], [3.574, 10.448, 1.819], [4.316, 10.075, 7.333], [11.165, 0.861, 8.246], [6.269, 8.307, 7.551], [9.973, 0.366, 3.622], [6.779, 4.578, 8.526], [10.009, 9.891, 7.008], [5.53, 1.956, 7.591], [3.218, 1.235, 6.202], [3.239, 8.197, 8.698], [1.997, 9.827, 4.854], [9.495, 0.051, 10.513], [10.399, 9.453, 3.657], [5.539, 7.596, 10.401], [6.095, 10.351, 0.335], [7.541, 3.471, 5.768]], "Pb": [[9.333, 8.468, 9.155], [7.249, 6.264, 6.901], [10.292, 5.061, 4.064], [3.884, 8.363, 2.986], [10.314, 7.63, 0.76], [2.429, 4.251, 2.377], [4.705, 2.065, 4.807], [0.555, 4.74, 11.011], [3.178, 5.573, 8.407], [7.482, 2.809, 0.802], [3.399, 10.225, 11.389], [4.427, 2.611, 10.713], [7.753, 11.239, 7.6], [0.74, 9.44, 2.809], [4.465, 6.211, 11.761], [11.215, 5.436, 7.764], [7.795, 8.332, 3.453], [5.87, 11.391, 2.352], [8.025, 1.919, 4.168]], "Zr": [[1.4, 3.833, 5.464], [11.505, 11.461, 11.311], [11.368, 1.676, 2.84], [10.833, 1.859, 6.45], [5.767, 9.505, 5.774], [6.896, 8.46, 0.082], [9.844, 2.033, 9.624], [4.291, 0.391, 7.746], [2.596, 0.685, 1.844], [2.646, 9.028, 6.713], [1.192, 8.194, 9.778], [7.787, 5.259, 10.253], [1.779, 0.11, 5.106], [7.318, 2.867, 7.618], [1.288, 2.138, 9.095], [11.758, 10.587, 7.691], [5.262, 9.103, 9.031], [9.419, 10.968, 1.928], [9.566, 10.593, 5.074], [7.338, 11.628, 10.789]]}}, "run_times": ["melt and quench on the learned potential PET-MAD-S 1.6 (with VASP's single points, to correct its pressure), 6 runs (98 to 101 atoms): 6,055 to 10,323 s each on 4 vCPUs (AMD EPYC).", "r²SCAN+rVV10 relaxation in VASP, 6 runs (98 to 101 atoms): 466 to 2,750 s each on 16 vCPUs (AMD EPYC, Intel Xeon).", "r²SCAN response to a field in VASP, 4 runs (98 to 101 atoms): 2,060 to 5,992 s each on 16 vCPUs (AMD EPYC, Intel Xeon).", "r²SCAN response to a field in VASP (again, by damped steps, as the Born charges had missed their sum rule), 3 runs (98 to 101 atoms): 5,328 to 7,805 s each on 16 vCPUs (AMD EPYC).", "r²SCAN+rVV10 force constants in VASP, 3 runs (98 to 101 atoms): 694 to 845 s each on 16 vCPUs (AMD EPYC, Intel Xeon).", "r²SCAN+rVV10 elastic constants in VASP, 6 runs (98 to 101 atoms): 989 to 2,576 s each on 16 vCPUs (AMD EPYC, Intel Xeon).", "HSE06 levels in VASP, 4 runs (98 to 101 atoms): 377 to 526 s each on 16 vCPUs (AMD EPYC, Intel Xeon).", "r²SCAN optical spectrum in VASP, 4 runs (98 to 101 atoms): 713 to 1,799 s each on 16 vCPUs (AMD EPYC, Intel Xeon).", "r²SCAN response to a field in VASP (again, by damped steps, as the Born charges had missed their sum rule), with no result: 3,591 s on 16 vCPUs (Intel Xeon)."]}